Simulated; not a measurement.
{"formula": "SrAgScF6", "space_group": "P-31c", "property": "refractive index and optical absorption", "method": {"name": "r²SCAN by independent particles, moved to HSE06's gap, without excitons, local fields, phonons or spin–orbit coupling", "program": "dft", "known_error": "In our tests on 54 crystals with direct gaps over 1.2 eV, it missed the refractive index measured below the gap by 3% on average, while Abbe numbers were about a quarter too high, and absorption near the edge was often only half the measured."}, "notes": ["The onsets rest on HSE06's gap, which is too narrow in such halides, and leave out excitons, which lower a real edge and so take back part of that error. In our tests on five, that gap lay from 1.5 eV under the measured edge of absorption to 0.3 above it.", "The remaining notes are on the crystal's structure and ground state.", "r²SCAN puts Cu's and Ag's filled d levels too high, so such a compound's gap is typically 1 to 2 eV too narrow, and can close."], "caution": "Some of these results are doubtful; see the notes after them.", "values": {"refractive_index_at_long_wavelengths": 1.49, "electronic_permittivity": 2.22, "refractive_index_at_589_nm": 1.5, "refractive_index_at_589_nm_by_polarisation": {"across c": 1.5, "along c": 1.49}, "birefringence_at_long_wavelengths": 0.016, "birefringence_at_589_nm": 0.017, "abbe_number": 74, "onset_of_direct_absorption_at_1_per_μm_eV": 6.49, "onset_above_band_gap_eV": 1.24, "onset_of_direct_absorption_at_10_per_μm_eV": 6.86, "direct_absorption_at_589_nm_per_μm": 0, "efficiency_of_an_ideal_solar_cell_0.5_μm_thick_by_direct_absorption_percent": 0.0}, "structure": {"cell": {"a": 5.817, "c": 10.055}, "sites": [["Ag", "2c", "1/3", "2/3", 0.25], ["Sr", "2b", 0, 0, 0], ["Sc", "2d", "2/3", "1/3", 0.25], ["F", "12i", 0.0562, 0.3716, 0.6358]], "relaxed_in": "r²SCAN", "starting_structure": "a calculated one from the Alexandria database"}, "ground_state": {"method": "r²SCAN", "program": "dft", "energy_above_hull_meV_per_atom": 60, "magnetic_order": "none"}, "notes_on_the_results": {"notes": ["Every transition is moved up by 1.55 eV, which makes the least direct gap 5.25 eV, as in HSE06. That is also its band gap.", "The transition across r²SCAN's least direct gap, at Γ, is forbidden or nearly so: its Kane energy 2|p|²/m is under 0.01 eV. The first transition at that point whose mean Kane energy is 1 eV or more lies 2.97 eV higher.", "Direct absorption that is under 1 per μm, but can still matter in a thick piece, begins at the least direct gap of 5.25 eV.", "Some polarisation reaches 1 per μm at 6.30 eV, and at 6.76 eV all of them do, a spread of 0.46 eV. By axis, it is first reached at 6.30 eV across c and 6.76 eV along c.", "Up to 12 eV, the mean ε₂, smoothed, has peaks of 0.24 at 6.9 eV, 0.32 at 7.6 eV, 3.5 at 10.1 eV and 2.2 at 11.7 eV.", "Spin–orbit coupling, which is left out, narrows the band gap by 0.09 eV, and may move the onsets by as much."]}, "run_times": {"this_property": ["HSE06 single point (18 atoms, 32 k-points): 19 s on 16 vCPUs (AMD EPYC).", "r²SCAN single point with independent-particle optics, 2 runs (18 atoms, 75 k-points): 16 s (1 k-point for the optics, 54 empty bands) and 7.1 min (81 empty bands) on 4 vCPUs (AMD EPYC).", "Together these used 34 vCPU-minutes."]}}